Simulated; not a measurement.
{"formula": "Tl3(B12H12)Cl", "space_group": "R-3m", "property": "refractive index and optical absorption", "method": {"name": "r²SCAN by independent particles, moved to HSE06's gap, without excitons, local fields, phonons or spin–orbit coupling", "program": "dft", "known_error": "In our tests on 54 crystals with direct gaps over 1.2 eV, it missed the refractive index measured below the gap by 3% on average, while Abbe numbers were about a quarter too high, and absorption near the edge was often only half the measured."}, "notes": ["The onsets share the error of HSE06's gap. In our tests on ten halides of Tl or Pb, HSE06 without spin–orbit coupling missed the measured gap by 0.3 eV on average, either way.", "In our tests on five halides of Tl or Pb, HSE06's gap with the coupling was 0.4 to 1.0 eV narrower than the measured one.", "Coordinates of k are in the reciprocal axes of the conventional cell.", "The remaining notes are on the crystal's structure and ground state.", "Without spin–orbit coupling, the gap in r²SCAN of a halide of Tl or Pb is typically about 10% too narrow.", "With spin–orbit coupling a gap in r²SCAN is usually too narrow, so it needn't be nearer the real one than the gap without."], "caution": "Some of these results are doubtful; see the notes after them.", "structure": {"cell": {"a": 9.954, "c": 11.128}, "sites": [["Tl", "9d", 0.5, 0, 0.5], ["B", "18h", 0.0592, 0.9408, 0.3797], ["B", "18h", 0.0961, 0.9039, 0.5286], ["H", "18h", 0.1009, 0.8991, 0.294], ["H", "18h", 0.1642, 0.8358, 0.5511], ["Cl", "3a", 0, 0, 0]], "relaxed_in": "r²SCAN", "starting_structure": "a guess, made by putting other elements into another crystal's structure, and relaxing or resizing it with learned potentials"}, "values": {"refractive_index_at_long_wavelengths": 2.02, "electronic_permittivity": 4.06, "refractive_index_at_589_nm": 2.07, "refractive_index_at_589_nm_by_polarisation": {"across c": 2.07, "along c": 2.06}, "birefringence_at_long_wavelengths": 0.011, "birefringence_at_589_nm": 0.012, "abbe_number": 27, "onset_of_direct_absorption_at_1_per_μm_eV": 5.04, "onset_above_band_gap_eV": 0.07, "onset_of_direct_absorption_at_10_per_μm_eV": 5.1, "direct_absorption_at_589_nm_per_μm": 0, "efficiency_of_an_ideal_solar_cell_0.5_μm_thick_by_direct_absorption_percent": 0.0}, "ground_state": {"method": "r²SCAN", "program": "dft", "energy_above_hull_meV_per_atom": 2, "magnetic_order": "none"}, "notes_on_the_results": {"notes": ["Every transition is moved up by 0.60 eV, which makes the least direct gap 5.03 eV, as in HSE06. The band gap in HSE06 is 4.97 eV, and without phonons nothing is absorbed between the two.", "The transition across r²SCAN's least direct gap, at the zone-boundary point k = (0.5, 0.5, 0), is allowed: its Kane energy 2|p|²/m is 1.97 eV, as a mean over polarisations (1.0 across c and 3.8 along c). That is summed over the 2 transitions within about 0.03 eV of the lowest.", "Up to 12 eV, the mean ε₂, smoothed by 0.1 eV, has peaks of 6.6 at 6.6 eV, 8.7 at 8.7 eV and 4.7 at 10.7 eV.", "Spin–orbit coupling, which is left out, narrows the least direct gap by 0.49 eV, and may move the onsets by as much."]}, "run_times": {"this_property": ["HSE06 single point with band energies (28 atoms, 3×3×3 k-mesh, bands at 4 k-points): 14 s on 16 vCPUs (AMD EPYC).", "r²SCAN single point with independent-particle optics (28 atoms, 54 k-points, 121 bands, k·p interpolation between the k-points): 54 s on 4 vCPUs (Intel Xeon).", "r²SCAN single point with independent-particle optics (28 atoms, 54 k-points, 1 k-point for the optics, 45 empty bands): 18 s on 4 vCPUs (Intel Xeon).", "Together these used 8.5 vCPU-minutes."]}}